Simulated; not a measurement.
{"series": "Competing phases: rutile TiO₂ with 2 Sc for Ti and 1 M for Ti in 8 formula units, in the lowest arrangement found, stress-free", "what_changes": "M", "about": "These values are gathered from the members' own records, and the series may have further members that aren't given here. A pair of members is compared in the methods that have both. The methods disagree on it if two put it in opposite orders, each by more than any stated margin, and it's otherwise too close to tell if one is within that margin. Signs are counted likewise. A percentage is null where the mean size is within the margin. Agreement between methods doesn't show that they're right.", "quantities": [{"quantity": "the anatase phase's energy over the rutile one's, in meV per formula unit", "methods_and_checks": ["DFT in VASP at 0 K, in small ordered cells, from structures that the learned potential PET-MAD proposed. Each functional has its own relaxations, but for HSE06, which is on the r²SCAN+rVV10 structures. Of the checks against measurements that bear on such cells, r²SCAN+rVV10 passed none and missed 1, as the members' records say. A doped cell is one arrangement in one shape of cell, either of which can decide the sign of a change. Every method here puts undoped anatase, brookite and α-PbO₂-type TiO₂ below rutile, though all three are measured to lie above it."], "members": [{"member": "Mo", "note": "As the cell repeats, its added Mo and Sc atoms form endless rows of sites under 4.7 Å apart.", "r²SCAN+rVV10": 27.5, "PBEsol": -33.5, "LDA": -19.1, "HSE06": -43.5}, {"member": "W", "note": "As the cell repeats, its added Sc and W atoms form an endless network of sites under 4.7 Å apart.", "r²SCAN+rVV10": 10.0, "PBEsol": -47.2, "LDA": -19.9, "HSE06": -78.2}], "agreement": {"margin": 1.5, "all methods": {"on_each_member's_sign": {"agree": 0, "disagree": 2}, "on_each_pair's_order": {"agree": 0, "disagree": 0, "too_close_to_tell": 1}}, "PBEsol against r²SCAN+rVV10": {"on_each_member's_sign": {"agree": 0, "disagree": 2}, "on_each_pair's_order": {"agree": 1, "disagree": 0}, "mean_difference": -59.1, "mean_absolute_difference_as_percent_of_the_mean_size": 315.2, "mean_absolute_difference_in_changes_between_members_as_percent_of_their_mean_size": 21.7}, "LDA against r²SCAN+rVV10": {"on_each_member's_sign": {"agree": 0, "disagree": 2}, "on_each_pair's_order": {"agree": 0, "disagree": 0, "too_close_to_tell": 1}, "mean_difference": -38.2, "mean_absolute_difference_as_percent_of_the_mean_size": 204.0, "mean_absolute_difference_in_changes_between_members_as_percent_of_their_mean_size": 95.4}, "HSE06 against r²SCAN+rVV10": {"on_each_member's_sign": {"agree": 0, "disagree": 2}, "on_each_pair's_order": {"agree": 1, "disagree": 0}, "mean_difference": -79.6, "mean_absolute_difference_as_percent_of_the_mean_size": 424.5, "mean_absolute_difference_in_changes_between_members_as_percent_of_their_mean_size": 98.3}}}, {"quantity": "the α-PbO₂-type phase's energy over the rutile one's, in meV per formula unit", "methods_and_checks": ["DFT in VASP at 0 K, in small ordered cells, from structures that the learned potential PET-MAD proposed. Each functional has its own relaxations, but for HSE06, which is on the r²SCAN+rVV10 structures. Of the checks against measurements that bear on such cells, r²SCAN+rVV10 passed none and missed 1, as the members' records say. A doped cell is one arrangement in one shape of cell, either of which can decide the sign of a change. Every method here puts undoped anatase, brookite and α-PbO₂-type TiO₂ below rutile, though all three are measured to lie above it."], "members": [{"member": "Mo", "note": "As the cell repeats, its added Mo and Sc atoms form endless rows of sites under 4.7 Å apart.", "r²SCAN+rVV10": -55.9, "PBEsol": -45.9, "LDA": -64.4, "HSE06": -25.2}, {"member": "W", "note": "As the cell repeats, its added Sc and W atoms form an endless network of sites under 4.7 Å apart.", "r²SCAN+rVV10": -65.1, "PBEsol": -52.0, "LDA": -58.8, "HSE06": -51.5}], "agreement": {"margin": 1.5, "all methods": {"on_each_member's_sign": {"agree": 2, "disagree": 0}, "on_each_pair's_order": {"agree": 0, "disagree": 1}}, "PBEsol against r²SCAN+rVV10": {"on_each_member's_sign": {"agree": 2, "disagree": 0}, "on_each_pair's_order": {"agree": 1, "disagree": 0}, "mean_difference": 11.5, "mean_absolute_difference_as_percent_of_the_mean_size": 19.1, "mean_absolute_difference_in_changes_between_members_as_percent_of_their_mean_size": 33.7}, "LDA against r²SCAN+rVV10": {"on_each_member's_sign": {"agree": 2, "disagree": 0}, "on_each_pair's_order": {"agree": 0, "disagree": 1}, "mean_difference": -1.1, "mean_absolute_difference_as_percent_of_the_mean_size": 12.2, "mean_absolute_difference_in_changes_between_members_as_percent_of_their_mean_size": 160.9}, "HSE06 against r²SCAN+rVV10": {"on_each_member's_sign": {"agree": 2, "disagree": 0}, "on_each_pair's_order": {"agree": 1, "disagree": 0}, "mean_difference": 22.1, "mean_absolute_difference_as_percent_of_the_mean_size": 36.6, "mean_absolute_difference_in_changes_between_members_as_percent_of_their_mean_size": 185.9}}}]}